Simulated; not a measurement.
{"formula": "MnRhAu2", "space_group": "I-4m2", "property": "relaxed structure and formation energy", "method": {"name": "r²SCAN", "program": "our DFT code", "known_error": "On magnetic metals in our tests, it missed measured formation enthalpies by 0.08 eV per atom and volumes by 2% on average. Its competing phases and elements may have used any of our builds. Put on one zero, their energies agreed within 0.13 meV per atom in nine of ten, but about one magnetic run in fifty ended in another state."}, "notes": ["A learned potential took the relaxation's first steps, and DFT finished it. No distortion of lower symmetry was looked for, except any that an order of spins or orbitals brings, so the crystal may be unstable against one.", "The values with spin–orbit coupling rest on a further run, with no atom moved and the spins started along c. All the others leave it out. In our tests on six compounds, our DFT code and VASP differed by 0.01 eV per atom on average in the coupling's effect on the formation energy.", "The hull is built from a list of measured and predicted phases of these elements, in the same method. Most of those were relaxed by a learned potential and then loosely by DFT, which in a few left the potential's cell as it was.", "In our tests the cohesive energies of 22 transition metals missed by 0.4 eV per atom on average, and a compound carries its elements' errors in proportion.", "The states at the Fermi level are averaged over about 0.1 eV.", "A label such as Au1 counts that element's sites, in the structure's order.", "The formation energy is relative to antiferromagnetic δ-Mn (lower in r²SCAN than its usual form), fcc Rh and fcc Au.", "Our list of phases has no other structure of this formula, so none was compared.", "r²SCAN can give a metal moments that are too large, or that the real one lacks, and can choose the wrong order."], "values": {"formation_energy_eV_per_atom": -0.194, "energy_above_hull_meV_per_atom": 43, "cohesive_energy_eV_per_atom": 4.07, "band_gap_eV": 0.0, "states_at_fermi_level_per_eV_per_atom": 0.58, "unenhanced_sommerfeld_coefficient_mJ_per_K2_per_mol_of_atoms": 1.37, "density_g_per_cm3": 14.49, "volume_Å3_per_atom": 15.8, "magnetic_order": "antiferromagnetic", "kind_of_order_is_decided_in_this_method": true, "net_moment_μB_per_formula_unit": 0.0, "formation_energy_with_spin_orbit_eV_per_atom": -0.212, "band_gap_with_spin_orbit_eV": 0.0, "states_at_fermi_level_with_spin_orbit_per_eV_per_atom": 0.61, "dimensions_of_bonding": 3, "is_polar": false, "nearest_neighbours_Å": {"Mn–Au": 2.81, "Mn–Rh": 2.81, "Rh–Au": 2.81}, "neighbours": {"Mn": "4 Rh at 2.81 Å and 8 Au (4 at 2.81 and 4 at 2.82 Å) [cuboctahedron]", "Rh": "4 Mn at 2.81 Å and 8 Au (4 at 2.81 and 4 at 2.82 Å) [cuboctahedron]", "Au1": "4 Rh at 2.81 Å, 4 Au at 2.81 Å and 4 Mn at 2.82 Å [cuboctahedron]", "Au2": "4 Mn at 2.81 Å, 4 Au at 2.81 Å and 4 Rh at 2.82 Å [cuboctahedron]"}, "shortest_distances_of_other_pairs_Å": {"Mn–Mn": 3.99, "Rh–Rh": 3.99}, "lowest_mixture_of_other_formulas": [{"formula": "MnAu4", "space_group": "I4/m", "share_of_atoms": 0.556, "formation_energy_eV_per_atom": -0.199, "structure_is_from": "the Materials Project"}, {"formula": "MnRh7", "space_group": "Fm-3m", "share_of_atoms": 0.222, "formation_energy_eV_per_atom": -0.129, "structure_is_by_analogy": true}, {"formula": "Mn2RhAu", "space_group": "I4/mmm", "share_of_atoms": 0.222, "formation_energy_eV_per_atom": -0.437, "structure_is_from": "our own calculations"}], "energy_above_that_mixture_meV_per_atom": 43}, "structure": {"cell": {"a": 3.993, "c": 7.928}, "sites": [["Mn", "2a", 0, 0, 0], ["Rh", "2c", 0, 0.5, 0.25], ["Au", "2b", 0, 0, 0.5], ["Au", "2d", 0, 0.5, 0.75]], "relaxed_in": "r²SCAN", "before_relaxation": {"source": "a calculated one from the Alexandria database", "space_group": "I-4m2", "cell": {"a": 4.035, "c": 7.926}, "sites": [["Mn", "2a", 0, 0, 0], ["Rh", "2c", 0, 0.5, 0.25], ["Au", "2b", 0, 0, 0.5], ["Au", "2d", 0, 0.5, 0.75]]}}, "run_times": {"relaxation_and_ground_state": ["The learned potential PET-OMat, first guess at the structure, which DFT may not use (4 atoms): 8 s on 4 vCPUs (Intel Xeon).", "Our DFT code, r²SCAN single point, 7 runs (spin-polarised): from 11 s (4 atoms, 128 k-points) to 55 s (8 atoms, 810 k-points) on 4 vCPUs, summing to 3.1 min.", "Our DFT code, r²SCAN single point (8 atoms, 500 k-points, spin-polarised, light settings): 8 s on 16 vCPUs (AMD EPYC).", "Our DFT code, r²SCAN relaxation (4 atoms, 600 k-points, spin-polarised, 5 steps): 31 s on 4 vCPUs (Intel Xeon).", "Our DFT code, r²SCAN relaxation, 2 runs (spin-polarised, 4 steps): 15 s (8 atoms, 294 k-points) and 27 s (4 atoms, 3,456 k-points) on 16 vCPUs (Intel Xeon).", "Our DFT code, r²SCAN single point with band energies (8 atoms, 810 k-points, bands at 178 k-points, spin-polarised): 13 s on 16 vCPUs (AMD EPYC).", "Our DFT code, r²SCAN single point with density of states (8 atoms, 144 k-points, 1,152-point k-mesh for the density of states, spin-polarised): 18 s on 16 vCPUs (Intel Xeon).", "Our DFT code, r²SCAN+SOC single point with density of states (8 atoms, 144 k-points, 1,152-point k-mesh for the density of states): 15 s on 16 vCPUs (AMD EPYC).", "Together these used 41 vCPU-minutes."]}}